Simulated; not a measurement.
{"formula": "Pd2AuGe4", "space_group": "R-3m", "property": "electric field gradients and quadrupole couplings", "method": {"name": "r²SCAN", "program": "our DFT code", "known_error": "These runs use's own PAW data, which differ from the ground state's."}, "notes": ["The gradients are for atoms at rest. Vzz is the tensor's principal value of largest size. A coupling is the size of eQVzz/h, for the isotope's tabulated quadrupole moment Q (Stone, IAEA, INDC(NDS)-0833, 2021). A site's number counts its element's sites in the structure's order.", "Spin–orbit coupling is left out, which can move the gradients at and beside Au. In our tests it moved some heavy elements' by next to nothing, and Bi's in Bi₂Se₃ by over half."], "caution": "Some of these results are doubtful; see the notes after them.", "values": {"sites": {"Pd": {"Vzz_1e21_V_per_m2": -1.52, "asymmetry": 0.0, "isotope": "105Pd", "quadrupole_coupling_size_MHz": 24.3, "highest_NQR_line_MHz": 7.29}, "Au": {"Vzz_1e21_V_per_m2": -16.7, "asymmetry": 0.0, "Vzz_axis": "along c (towards a neighbouring Pd)", "isotope": "197Au", "quadrupole_coupling_size_MHz": 222, "highest_NQR_line_MHz": 111}, "Ge1": {"Vzz_1e21_V_per_m2": 0.54, "asymmetry": 0.0, "isotope": "73Ge", "quadrupole_coupling_size_MHz": 2.57, "highest_NQR_line_MHz": 0.428}, "Ge2": {"Vzz_1e21_V_per_m2": 4.15, "asymmetry": 0.0, "isotope": "73Ge", "quadrupole_coupling_size_MHz": 19.7, "highest_NQR_line_MHz": 3.28}}}, "structure": {"cell": {"a": 4.033, "c": 27.095}, "sites": [["Pd", "6c", 0, 0, 0.1011], ["Au", "3a", 0, 0, 0], ["Ge", "6c", 0, 0, 0.1959], ["Ge", "6c", 0, 0, 0.3857]], "relaxed_in": "r²SCAN", "starting_structure": "a calculated one from the Alexandria database"}, "ground_state": {"method": "r²SCAN", "program": "our DFT code", "energy_above_hull_meV_per_atom": 109, "magnetic_order": "none"}, "notes_on_the_results": {"notes": ["By Löwdin's projections in our DFT code, Au's d orbitals hold 9.54 electrons, and dxy + dx²−y² − (dxz + dyz)/2 − dz² is +0.01, with z along the axis of Vzz. These counts move charge from anions to cations, so they compare only between sites with like neighbours, and to about 0.03 electron. A positive imbalance makes Vzz more positive, but uneven p orbitals, which aren't counted, often outweigh it.", "The gradient at Pd is what is left of large parts that cancel. In our repeats of gradients over 0.3 × 10²¹ V/m² that passed our other checks, our DFT code's and VASP's sizes differed by over a quarter at 3 of 36 sites of Pd.", "The gradient at Au is less sure than the known error says. Those of linear gold(I) were 11 to 38% too small, and those of square-planar gold(III) up to 1.9 mm/s off, most of all where the measured one is near zero.", "At Pd, Ge1 and Ge2, a coarser mesh of k-points may change the gradient by up to a quarter, or by 0.04 × 10²¹ V/m² where it is small."]}, "run_times": {"this_property": ["Our DFT code, r²SCAN single point with electric field gradients (7 atoms, 3,267 k-points): 99 s on 4 vCPUs (Intel Xeon).", "Our DFT code, r²SCAN single point with electric field gradients on a coarser k-mesh as a check (7 atoms, 1,728 k-points): 56 s on 4 vCPUs (Intel Xeon).", "Our DFT code, r²SCAN single point (7 atoms, 784 k-points): 30 s on 4 vCPUs (Intel Xeon).", "Together these used 12 vCPU-minutes."]}}